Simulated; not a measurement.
{"formula": "NaVO(PO4)", "space_group": "Pnma", "property": "magnetic ordering temperature, exchange couplings and magnons", "method": {"name": "r²SCAN+U (U = 1 eV on V) fit to collinear orders' energies, with a classical Monte Carlo", "program": "The DFT code and UppASD 6.0.2", "known_error": "On oxides and fluorides with a U it was mostly too low, and came within a quarter of the measured ordering temperature for 7 of 9 in our first test but only 1 of 11 in a second, where it gave 0.1 to 2 times the measured one, and it was far too high for a ferromagnetic iodide."}, "notes": ["The couplings are from the energies of collinear orders, with the relaxed crystal held. 15 runs were made, in cells of up to 64 atoms. The k-meshes have 16 to 36 points.", "The magnons are from linear spin-wave theory without anisotropy.", "The Curie–Weiss temperature is much rougher than an ordering temperature, and can have the wrong sign where couplings compete.", "A coupling's neighbours are the number of such pairs that an atom of its first site has, on average.", "With the same couplings, quantum spins S would have mean-field and Curie–Weiss temperatures (S + 1)/S times as large as these classical ones.", "With a U the couplings and magnons may still be too strong. Classical spins order too low, which can hide that in the temperature.", "The remaining notes are on the crystal's structure and ground state.", "r²SCAN+U can choose the wrong magnetic order, or give one to a crystal that really has none.", "A U can give moments to a compound with one d electron that really has none, as it does the metal SrVO₃, and VO₂, whose ions really pair."], "values": {"neel_temperature_K": 7.0, "mean_field_temperature_K": 12, "curie_weiss_temperature_K": -3.2, "model_keeps_the_order": true, "magnon_bandwidth_meV": 8.7, "fastest_magnon_speed_km_per_s": 1.7, "slowest_magnon_speed_km_per_s": 1.4, "mean_spins_with_what_they_induce_μB": {"V": 1.0}, "chief_couplings": [{"pair": "V–V", "distance_Å": 3.75, "neighbours": 2, "spins": "parallel", "J_meV": 0.69}, {"pair": "V–V", "distance_Å": 5.13, "neighbours": 4, "spins": "opposed", "J_meV": -0.01}, {"pair": "V–V", "distance_Å": 5.24, "neighbours": 2, "spins": "opposed", "J_meV": -1.0}, {"pair": "V–V", "distance_Å": 6.39, "neighbours": 2, "spins": "parallel", "J_meV": -0.11}, {"pair": "V–V", "distance_Å": 6.67, "neighbours": 2, "spins": "opposed", "J_meV": 0.02}, {"pair": "V–V", "distance_Å": 7.29, "neighbours": 2, "spins": "opposed", "J_meV": 0.02}]}, "structure": {"cell": {"a": 7.404, "b": 6.387, "c": 7.692}, "sites": [["Na", "4a", 0, 0, 0], ["V", "4c", 0.1726, 0.25, 0.2871], ["P", "4c", 0.3773, 0.25, 0.8933], ["O", "4c", 0.057, 0.25, 0.5081], ["O", "4c", 0.2168, 0.25, 0.022], ["O", "4c", 0.3925, 0.25, 0.3233], ["O", "8d", 0.1343, 0.5576, 0.2726]], "relaxed_in": "r²SCAN+U (U = 1 eV on V)", "starting_structure": "a calculated one from the Materials Project"}, "ground_state": {"method": "r²SCAN+U", "program": "dft", "energy_above_hull_meV_per_atom": 32, "magnetic_order": "antiferromagnetic"}, "notes_on_the_results": {"notes": ["They are fitted to E = −Σ J e·e over pairs of unit vectors, so a positive J favours parallel spins. There are 7 couplings, out to 7.3 Å, which take in those of longer bonds. Of the couplings, 1 is too small to tell from none, and taken as none. The fit misses the energies by 0.00 meV per spin, where those energies span 3.3 meV per spin.", "All of one atom's couplings add up to: V +3.13 meV. In such a sum each counts as positive where it favours this order. In the model, parallel spins lie 2.0 meV per spin above this order, with the structure held.", "In the model this order is stable against every small turn, so no spiral, canting or other order lies lower.", "The remaining notes are on the crystal's structure and ground state.", "The crystal lies 32 meV per atom above another structure of this formula, a measured one (COD 8104522) in space group P2_1/c."]}, "run_times": {"this_property": ["r²SCAN+U single point, 15 runs (spin-polarised): from 13 s (32 atoms, 36 k-points) to 32 s (64 atoms, 18 k-points) on 16 vCPUs (AMD EPYC), summing to 5.4 min.", "UppASD, classical Heisenberg Monte Carlo temperature scan with the model's ground state and spin waves (4 spins and 28 couplings per cell, supercells of some thousands of spins): 31 s on 16 vCPUs (AMD EPYC).", "Together these used 95 vCPU-minutes."]}}